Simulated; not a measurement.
{"formula": "CaLaBiTe", "space_group": "R3m", "property": "Seebeck coefficient against doping and temperature", "of": {"carriers": "holes"}, "method": {"name": "Boltzmann equation at a constant relaxation time, on r²SCAN's bands with spin–orbit coupling and without rVV10", "program": "The DFT code and BoltzTraP2 26.3.1", "known_error": "In our tests on six undoped semimetals at 300 K, it had the wrong sign in four, and missed the measured coefficients by 9 to 177 μV/K. In later tests with the DFT code on ScAs and WSi₂, whose bands overlap by over 1 eV, it had the right signs, and missed their small coefficients by up to 7 μV/K. In our tests on 18 doped crystals with gaps under 1 eV in r²SCAN, it missed 76 measured coefficients by 24 μV/K in the median, and nine in ten by under 100."}, "notes": ["BoltzTraP2 interpolated the bands from 238 k-points that symmetry leaves distinct, and misses further points near the edges by about 1 meV.", "Each mass is that of one parabolic band with as many holes and the same conductivity or Seebeck coefficient. Those are of the holes alone, and count the undoped crystal's own among them.", "The values without an axis are for grains of all orientations side by side.", "While one sign of carrier conducts, the coefficient depends on how the relaxation time changes with energy, and not on its length. The second set of values has scattering in proportion to the density of states, which in doped crystals missed measurements by more, nearly always falling short, and sometimes had the wrong sign.", "Doping only moves the Fermi level in the static crystal's bands, which is crude at 10²¹ per cm³. Phonon drag and polarons are left out, and whether the crystal can be so doped or so heated isn't calculated.", "The remaining notes are on the crystal's structure and ground state.", "The ground state's two gaps alone don't show whether spin–orbit coupling has inverted the bands.", "Without spin–orbit coupling, the gap in r²SCAN+rVV10 of a compound of Pb, Bi or Po can be far wider than the real one, as it is in PbTe and Bi₂Te₃.", "With spin–orbit coupling a gap in r²SCAN+rVV10 is usually too narrow, unless the bands are inverted, so it needn't be nearer the real one than the gap without."], "caution": "Some of these results are doubtful; see the notes after them.", "values": {"net_doping_per_cm3": [1e+18, 1e+19, 1e+20, 1e+21], "seebeck_coefficient_microvolt_per_K": {"300 K": [19, 186, 83, 26], "600 K": [-95, 6, 142, 54], "900 K": [-96, -67, 125, 83]}, "seebeck_coefficient_with_scattering_by_density_of_states_microvolt_per_K": {"300 K": [137, 130, 30, -8], "600 K": [3, 56, 67, -9], "900 K": [-30, -13, 64, -1]}, "seebeck_coefficient_by_axis_microvolt_per_K": {"a": {"300 K": [40, 185, 79, 29], "600 K": [-84, 15, 140, 60], "900 K": [-88, -58, 128, 91]}, "c": {"300 K": [-28, 190, 91, 20], "600 K": [-118, -15, 148, 41], "900 K": [-112, -83, 117, 65]}}, "conductivity_over_relaxation_time_1e18_per_ohm_m_s": {"300 K": [0.17, 0.61, 4.9, 33], "600 K": [1.4, 1.4, 4.8, 31], "900 K": [3.9, 3.8, 5.2, 29]}, "conductivity_over_relaxation_time_by_axis_1e18_per_ohm_m_s": {"a": {"300 K": [0.18, 0.66, 5.1, 34], "600 K": [1.4, 1.4, 4.9, 33], "900 K": [3.9, 3.8, 5.3, 31]}, "c": {"300 K": [0.15, 0.51, 4.6, 30], "600 K": [1.4, 1.3, 4.5, 28], "900 K": [3.9, 3.8, 4.9, 26]}}, "undoped_seebeck_coefficient_microvolt_per_K": {"300 K": -123, "600 K": -106, "900 K": -99}, "undoped_seebeck_coefficient_with_scattering_by_density_of_states_microvolt_per_K": {"300 K": 56, "600 K": -5, "900 K": -32}, "undoped_seebeck_coefficient_by_axis_microvolt_per_K": {"a": {"300 K": -101, "600 K": -95, "900 K": -91}, "c": {"300 K": -170, "600 K": -128, "900 K": -115}}, "undoped_conductivity_over_relaxation_time_1e18_per_ohm_m_s": {"300 K": 0.17, "600 K": 1.5, "900 K": 3.9}, "undoped_conductivity_over_relaxation_time_by_axis_1e18_per_ohm_m_s": {"a": {"300 K": 0.17, "600 K": 1.5, "900 K": 3.9}, "c": {"300 K": 0.16, "600 K": 1.4, "900 K": 4.0}}, "undoped_carriers_of_each_sign_per_cm3": {"300 K": 1.1e+18, "600 K": 1.1e+19, "900 K": 3.2e+19}, "fermi_level_below_the_valence_band_top_eV": {"300 K": [-0.03, 0.02, 0.15, 0.45], "600 K": [-0.03, -0.01, 0.12, 0.43], "900 K": [-0.03, -0.02, 0.09, 0.4]}, "conductivity_mass_in_electron_masses": {"300 K": [0.46, 0.47, 0.57, 0.86], "600 K": [0.54, 0.55, 0.6, 0.9], "900 K": [0.63, 0.63, 0.66, 0.97]}, "seebeck_mass_in_electron_masses": {"300 K": [0.42, 0.44, 0.62, 0.87], "600 K": [0.55, 0.56, 0.66, 0.91], "900 K": [0.67, 0.67, 0.72, 0.97]}, "highest_power_factor_over_relaxation_time_1e10_W_per_m_K2_s": {"300 K": 3.5, "600 K": 11, "900 K": 21}, "doping_at_that_power_factor_per_cm3": {"300 K": 2e+20, "600 K": 3e+20, "900 K": 6e+20}, "seebeck_coefficient_at_that_power_factor_microvolt_per_K": {"300 K": 68, "600 K": 103, "900 K": 104}, "with_a_coefficient_of_at_least_100_microvolt_per_K": {"highest_power_factor_over_relaxation_time_1e10_W_per_m_K2_s": {"300 K": 3.0}, "doping_at_that_power_factor_per_cm3": {"300 K": 6e+19}, "seebeck_coefficient_at_that_power_factor_microvolt_per_K": {"300 K": 101}}, "gap_of_these_bands_eV": 0.12}, "structure": {"cell": {"a": 4.63, "c": 22.344}, "sites": [["Ca", "3a", 0, 0, 0], ["La", "3a", 0, 0, 0.4948], ["Bi", "3a", 0, 0, 0.7472], ["Te", "3a", 0, 0, 0.2498]], "relaxed_in": "r²SCAN+rVV10", "starting_structure": "a calculated one from the Alexandria database"}, "ground_state": {"method": "r²SCAN+rVV10", "program": "dft", "energy_above_hull_meV_per_atom": 68, "magnetic_order": "none"}, "notes_on_the_results": {"notes": ["The undoped crystal's own electrons and holes change the coefficient by 10 μV/K or more up to 10¹⁹ per cm³ at 300 K, up to 10¹⁹ at 600 K and up to 10²⁰ at 900 K, and the second set's often at heavier doping and lower temperature too. Those values, of which some even have their sign reversed, hang on the gap, and on giving electrons and holes the same relaxation time. r²SCAN usually makes a gap too narrow. HSE06 gives these bands a gap of 0.14 eV.", "The bands have a gap of 0.12 eV, against a gap of 0.55 eV without spin–orbit coupling. A narrow gap or an overlap can change much with the method, and these results with it. r²SCAN puts empty f bands too low and filled ones too high, so these results would be unreliable if the narrow f bands of La lay near a band edge, which this calculation doesn't tell.", "Within 0.3 eV of their top, the valence bands have maxima at Γ (one valley) and at Γ (one valley, 0.14 eV lower).", "The undoped values hang on the gap, and the coefficient above all on the assumption that electrons and holes have the same relaxation time. At 300 K the two sets disagree even in its sign, so the bands alone don't settle it.", "The highest power factor is sought among the dopings of 10¹⁷ to 10²¹ per cm³ that give the coefficient the carriers' own sign, and leave the Fermi level within 0.5 eV of the gap. At 300 K its coefficient is under 100 μV/K in size, so the carriers' own conduction of heat would leave a poor thermoelectric."]}, "run_times": {"this_property": ["r²SCAN single point, 2 runs (4 atoms): 7 s (64 k-points) and 9 s (256 k-points) on 4 vCPUs (AMD EPYC).", "r²SCAN single point with band energies, 2 runs (4 atoms, 196 k-points): 8 s (bands at 8 k-points) and 21 s (bands at 98 k-points) on 4 vCPUs (AMD EPYC).", "r²SCAN+SOC single point with band energies, 2 runs (4 atoms, 196 k-points): 25 s (bands at 38 k-points) and 30 s (bands at 35 k-points) on 4 vCPUs (Intel Xeon).", "r²SCAN+SOC single point with band energies, 2 runs (4 atoms, 196 k-points): 21 s (bands at 103 k-points) and 21 s (bands at 102 k-points) on 16 vCPUs (Intel Xeon).", "BoltzTraP2, band interpolation and Boltzmann transport (4 atoms, 8 bands, 238 irreducible k-points): 11 s on 4 vCPUs (AMD EPYC).", "BoltzTraP2, band interpolation and search for valleys (4 atoms, 8 bands, 238 irreducible k-points): 10 s on 4 vCPUs (AMD EPYC).", "Together these used 19 vCPU-minutes."]}}